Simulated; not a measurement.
{"formula": "Cs2LiPuCl6", "space_group": "Fm-3m", "property": "magnetic ordering temperature, exchange couplings and magnons", "method": {"name": "r²SCAN+U (U = 1 eV on Pu) fit to collinear orders' energies, with a classical Monte Carlo", "program": "The DFT code and UppASD 6.0.2", "known_error": "Our tests had too few crystals with such spins to give its error."}, "notes": ["These values belong to the calculated collinear order, which may well not be the real one, and another order would have others.", "The couplings are from the energies of collinear orders, with the relaxed crystal held. 8 runs were made, in cells of up to 40 atoms. The k-meshes have 9 to 27 points. The order's distortion, which is averaged out of the structure, is left out of these runs too. It lowers the calculated order, so the model can understate that order's stability and its ordering temperature.", "The Curie–Weiss temperature is much rougher than an ordering temperature, and can have the wrong sign where couplings compete.", "With the same couplings, quantum spins S would have mean-field and Curie–Weiss temperatures (S + 1)/S times as large as these classical ones.", "With a U the couplings and magnons may still be too strong. Classical spins order too low, which can hide that in the temperature.", "The remaining notes are on the crystal's structure and ground state.", "With spin–orbit coupling a gap in r²SCAN+U is usually too narrow, so it needn't be nearer the real one than the gap without.", "r²SCAN+U can choose the wrong magnetic order, or give one to a crystal that really has none."], "caution": "Some of these results are doubtful; see the notes after them.", "values": {"curie_temperature_K": null}, "structure": {"cell": {"a": 10.631}, "sites": [["Cs", "8c", 0.25, 0.25, 0.25], ["Li", "4a", 0, 0, 0], ["Pu", "4b", 0.5, 0.5, 0.5], ["Cl", "24e", 0.2444, 0, 0]], "relaxed_in": "r²SCAN+U (U = 1 eV on Pu)", "starting_structure": "a calculated one from the Alexandria database"}, "ground_state": {"method": "r²SCAN+U", "program": "dft", "energy_above_hull_meV_per_atom": 0, "magnetic_order": "ferromagnetic", "kind_of_order_is_decided_in_this_method": false}, "notes_on_the_results": {"notes": ["Because of the f moments of Pu, none of the figures below is given as a value.", "They are fitted to E = −Σ J e·e over pairs of unit vectors, so a positive J favours parallel spins. There is 1 coupling, out to 7.5 Å, which takes in those of longer bonds. The fit misses the energies by 0.01 meV per spin, where those energies span 0.22 meV per spin. The spins are Pu 5.0 μB, by the orders' net moments. Spin–orbit coupling is left out, and the functional describes the f moments of Pu badly, so what follows may be far from the truth.", "The chief couplings in meV, each with the first atom's number of such neighbours: Pu–Pu +0.03 (12 at 7.52 Å).", "All of one atom's couplings add up to: Pu +0.32 meV.", "In the model this order is stable against every small turn, so no spiral, canting or other order lies lower.", "In a classical Monte Carlo (UppASD) it orders at 0.99 K, against 1.2 K in mean field. The Curie–Weiss temperature is +1.2 K for these classical spins.", "Magnons, by UppASD's linear spin-wave theory without anisotropy: their band is 0.17 meV wide, and the stiffness D of ħω = Dq² is 1.2 meV Å². That is an exchange stiffness A of 0.01 pJ/m.", "The remaining notes are on the crystal's structure and ground state.", "The ground state's moments on plutonium are the spins alone, without the orbital moments that spin–orbit coupling brings. The real moments on plutonium, and their order, may be quite different, or they may vanish.", "The magnetic order is undecided, since the lowest states are too close to rank with confidence. The spins lie 7.5 Å or more apart and hardly couple, so they would be paramagnetic at all but the lowest temperatures.", "An order of the f orbitals shifts atoms by up to 0.02 Å, which is averaged out in the structure that is given."]}, "run_times": {"this_property": ["r²SCAN+U single point, 4 runs (20 atoms, spin-polarised): from 67 s (3×3×3 k-mesh) to 2.0 min (25 k-points) on 4 vCPUs (Intel Xeon), summing to 6.2 min.", "r²SCAN+U single point, 4 runs (40 atoms, spin-polarised): from 42 s (9 k-points) to 2.1 min (18 k-points) on 16 vCPUs (Intel Xeon), summing to 5.5 min.", "UppASD, classical Heisenberg Monte Carlo temperature scan with the model's ground state and spin waves (1 spin and 6 couplings per cell, supercells of some thousands of spins): 14 s on 16 vCPUs (Intel Xeon).", "Together these used 1.9 vCPU-hours."]}}